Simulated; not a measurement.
{"defect": "a vacancy of O", "passivant": "F", "place": "0.4 Å into the amorphous GeO₂ from interface 1, Ge(001) under GeO₂", "stack": "GeO₂ on Ge(001)", "series": ["the passivants of one O vacancy (at O181, a vacancy of O) in a stack of GeO₂ on Ge(001), by the passivant"], "model": "The clean cell has 193 atoms and is 11.4 × 11.4 Å in the plane. It repeats 18 Å of Ge and 11 Å of amorphous GeO₂, with no vacuum. In the plane the Ge has r²SCAN's lattice constant (a = 5.677 Å). The film is one small, fully bonded network of about 3.6 g/cm³, which stands in for the glass. The channel's atoms with one, two and three bonds to O number 4, 4 and 0 at interface 1, and 1, 4 and 3 at interface 2. The cell is one of 48 networks that were annealed by switching bonds under a model of springs, with six H atoms on chosen sorts of site. The learned potential PET-MAD relaxed the lowest, and r²SCAN chose among eight for a low energy, a clean gap, a small field in the channel and a usual density. The cell was aged until 47 anneals and pushes with PET-MAD proposed nothing that r²SCAN put 0.01 eV lower. r²SCAN then relaxed its atoms and its period. A real interface has many local structures, and this is only one.", "method": "Plane-wave PAW DFT in our DFT code, with waves that fade out about a cutoff of 510 eV and end at 561, the one k-point (¼, ¼, ¼) and 0.01 eV of Gaussian smearing. The meta-GGA r²SCAN and the screened hybrid HSE06 each relaxed all the atoms, at a fixed lattice. The learned potential PET-MAD, which knows no charge, relaxed 48 starts of the bare defect and 44 with the passivant, and proposed their forms. Rough neutral single points, and then the relaxed states' orbitals, suggested which charges could be stable with the Fermi level between about -1.6 and 1.6 eV on HSE06's scale below. No charge past ±4 was tried, nor past ±2 in a cell that differs from the clean one only by an O atom or an added H. r²SCAN relaxed the likeliest forms, and any that were built by rule, with the charge +2, +1, 0, −1 or −2 when bare and +1, 0 or −1 with the passivant. In each charge that the bare defect or the passivated one held, it also relaxed any new form among the lowest two that another learned potential found from those forms and 32 or more distortions. For the bare and the passivated defect that search had two rounds, whose starts and forms are counted together, repeats included. The second had more and other distortions, and handed up to twice as many forms to r²SCAN. In the end each charge's Gaussian was moved across the layers from the defect's centre, by its fitted dipole over that charge and by 4 Å at most. The dipole was fitted again there, and that correction is the one used unless it gave a lower energy. The forms were then ranked again. HSE06 relaxed the lowest of them, and further starts. Each charge's lowest state was then solved again with a free spin and a search for lower electronic states. A charge counts only if it stays at the defect, and its periodic images are removed by this study's own solution of Komsa and Pasquarello's model for layered dielectrics. The single points are only of the charges that HSE06 holds. So small a cell can't show a shallow level. A layer's band edges are calculated apart, in the same functional on a k-mesh, and lined up by the potential at its inner atoms. They are the bulk material's, and lack a thin layer's confinement, though a monolayer's are those of the lone sheet. A crystal's have r²SCAN's shift from spin–orbit coupling, which nothing else has, and a glass's lie in the tails of its bands. No energy has vibrations or temperature.", "known_errors": "Against 10 measured activation energies of H₂'s reaction with dangling bonds and of the H's loss, with zero-point terms, HSE06 was 0.35 eV off on average (16% of their size). That missed our marks, but beat predicting no change between like cases. The others' mean misses were: HISS 0.36 eV (17%), r²SCAN 0.39 eV (18%). At the Si and Ge of a channel, its barriers counted from H₂ in the gas were on average 0.33 eV too low (21%), and its energies to free an H atom 0.48 eV too high (18%). Some of the measured barriers count from H₂ dissolved in the oxide, which could move that first error by 0.1 eV (6%) either way. Those are all in Si, SiGe, SiC or SiO₂, and no other material's, passivant's or step's energy was checked. r²SCAN's anharmonic X–H stretches were on average 2.6% from 12 measured ones, some of them on free surfaces. That failed our check, as it did no better between like cases than predicting no change. Against 10 measured levels of dangling bonds at Si and SiC under SiO₂, HSE06 was 0.58 eV off on average (28% of the gap). That failed our check, as it did no better between like cases than predicting no change. On Si its +1/0 levels were on average 0.31 eV too low (28%), and its 0/−1 levels 0.13 eV too high (12%). On SiC those of a C adatom over a second-layer C, which may not be the measured centre, were 2.01 eV too high (62%). Against 46 measured levels of main-group defects in bulk crystals, placed in the middle of such stacks' channels, HSE06 gave a value for 43, and was 0.13 eV off on average (7% of the gap). That missed our marks, but beat predicting no change between like cases. Against 24 measured levels of transition metals placed likewise, HSE06 was 0.18 eV off on average (13% of the gap). That passed our check. Against 9 measured levels in insulators, which are less surely assigned, HSE06 gave a value for 7, and was 0.54 eV off on average (8% of the insulator's calculated gap), mostly too low. That missed our marks, but beat predicting no change between like cases. Against 36 measured valence offsets at insulators, HSE06 was 0.73 eV off on average (36% of their size), mostly too low. That missed our marks, but beat predicting no change between like cases. HSE06's isotropic hyperfine couplings were a median of 22% from 9 measured ones. That missed our marks, but beat predicting no change between like cases. This stack's HSE06 barrier for holes from Ge into amorphous GeO₂, as a mean over its interfaces, is 0.64 eV (16%) under the median of 3 laboratories' measurements, which span 0.9 eV. A 4×4 k-mesh moved r²SCAN's formation energies of seven defects by up to 0.03 eV (about 1%) in a stack on Si that is 12 Å wide, and a Si vacancy's by 0.18 eV (about 5%) in one of 11 Å. The search for forms had one round unless the method says two, and it can miss a lower one, above all in a glass. After one round, a harder search put some charge over 0.1 eV lower in r²SCAN in 18 of 70 random defects, by 0.55 eV on average (19% of those formation energies) and up to 1.3. After two, a third round did so in 8 of 50 others, by 0.47 eV on average (23% of those formation energies) and up to 1.0. A state with fewer than two unpaired electrons had our DFT code's light search for lower electronic states, and its standard one lowered none of 180 such states. In 139 defects, VASP's r²SCAN levels on the same structures differed by 0.02 eV on average (0.8% of the first layer's HSE06 gap). In 73 cases drawn at random, a wider search from another seed found a passivated form over 0.1 eV lower in r²SCAN for 21, by up to 3.44 eV (74% of its binding energy). In 69 cases, VASP's r²SCAN binding energy on the same structures differed by 0.03 eV on average (0.5%).", "notes": ["The lone interstitial: In HSE06's charge −1 it brings the new bonds Ge110–F194 and Ge119–O193.", "Bare: The defect may have further levels in its own layer's wider gap, since a charge whose orbital lies in the bands of Ge can't be kept on it here.", "Bare: At a level outside the gap of Ge, one of the two charges would in time give its carrier to those bands. It stays at the defect here, since this thin cell's gap is wider or its own atoms hold it.", "With the passivant: The defect may have further levels in its own layer's wider gap, since a charge whose orbital lies in the bands of Ge can't be kept on it here.", "Bare: In a separate study of the same states, a cell of twice the area moved HSE06's level +2/+1 by -0.12 eV (19% of the gap). So the levels aren't converged to better than that."], "conventions": "Edges, levels and orbitals count from each functional's own valence edge of Ge, where that layer comes nearest to the bare defect, though a lone interstitial inside that layer counts from the edge at its own place. A built-in field makes that edge vary with depth, which moves any energy that changes the charge. A binding energy is what it takes to remove the passivant, and a reaction energy is negative where passivation gives energy off. An energy at an edge or at mid-gap has the Fermi level there in Ge, and each defect in its lowest held charge. Atoms keep their numbers in the clean stack, added ones follow those, and z runs across the layers. Each near atom is at its periodic image nearest the defect, so a bond may cross the cell's edge. An IAO charge is an atom's charge in our DFT code's intrinsic atomic orbitals.", "band_edges_eV": {"HSE06": {"Ge": {"valence": 0.0, "conduction": 0.67}, "amorphous GeO₂": {"valence": -3.54, "conduction": 1.65}}, "HISS": {"Ge": {"valence": 0.0, "conduction": 0.93}, "amorphous GeO₂": {"valence": -4.04, "conduction": 2.24}}, "TASK": {"Ge": {"valence": 0.0, "conduction": 0.73}, "amorphous GeO₂": {"valence": -3.12, "conduction": 2.11}}, "r²SCAN": {"Ge": {"valence": 0.0, "conduction": 0.26}, "amorphous GeO₂": {"valence": -2.87, "conduction": 1.07}}, "G₀W₀ from HSE06, in the bulk crystal, on HSE06's scale, with no like correction to the defect's levels": {"known_error": "G₀W₀'s edges aren't shown to be better than the hybrids'.", "Ge": {"valence": -0.51, "conduction": 0.27}}}, "binding_energy_eV": {"against a free F atom": {"with both in charge +1": {"HSE06": 5.05, "HISS": 5.17, "r²SCAN": 5.21}, "with both in charge 0": {"HSE06": 4.0, "HISS": 4.03, "r²SCAN": 4.31}, "with both in charge −1": {"HSE06": 4.46, "HISS": 4.64, "r²SCAN": 4.62}, "at the valence edge": {"HSE06": 4.52, "HISS": 4.84, "r²SCAN": 4.49}, "at mid-gap": {"HSE06": 4.18, "HISS": 4.38, "r²SCAN": 4.36}, "at the conduction edge": {"HSE06": 4.09, "HISS": 4.14, "r²SCAN": 4.31}}, "against interstitial F, as found at one place 4.5 Å into the amorphous GeO₂": {"at the valence edge, where HSE06 gives that the charge −1": {"HSE06": 1.81, "r²SCAN": 1.26}, "at mid-gap, where HSE06 gives that the charge −1": {"HSE06": 1.15, "r²SCAN": 1.0}, "at the conduction edge, where HSE06 gives that the charge −1": {"HSE06": 0.73, "r²SCAN": 0.82}}}, "reaction_energy_at_mid-gap_eV": {"exchanging atoms with F₂ molecules": {"HSE06": -3.41, "HISS": -3.73, "r²SCAN": -3.5}, "from HF, giving off 1/2 H₂": {"HSE06": -0.5, "HISS": -0.69, "r²SCAN": -0.69}}, "effect on the gap of Ge": {"bare, it is neutral across the gap; with the passivant, it has a deep level in the gap": ["HSE06", "HISS", "TASK", "r²SCAN"]}, "lowest_held_charges_as_the_Fermi_level_rises_through_that_gap": {"bare": {"HSE06": ["0"], "HISS": ["0"], "TASK": ["0"], "r²SCAN": ["0"]}, "passivated": {"HSE06": ["+1", "0", "−1"], "HISS": ["+1", "0", "−1"], "TASK": ["+1", "−1"], "r²SCAN": ["+1", "0"]}}, "charge_transition_levels_eV": {"bare": {"+2/+1, which are never the lowest together in HSE06": {"HISS": -0.01}, "+2/0": {"HISS": -0.17, "TASK": -0.58, "r²SCAN": -0.52}, "+1/0, which are never the lowest together in HSE06": {"HSE06": -0.53, "TASK": -0.77, "r²SCAN": -0.72}, "0/−1, which are never the lowest together in HSE06": {"HSE06": 1.03, "HISS": 1.42, "TASK": 1.15, "r²SCAN": 0.66}, "0/−2": {"HSE06": 0.79, "HISS": 1.05, "TASK": 0.86, "r²SCAN": 0.5}, "−1/−2, which are never the lowest together in HSE06": {"r²SCAN": 0.35}}, "passivated": {"+1/0": {"HSE06": 0.51, "HISS": 0.81, "TASK": 0.59, "r²SCAN": 0.18}, "0/−1": {"HISS": 0.82, "TASK": 0.52, "r²SCAN": 0.34}}}, "agreement_of_the_functionals": {"spread_of_the_binding_energy_at_mid-gap": "0.20 eV, or 5% of HSE06's binding energy", "all_give_the_reaction_with_the_elements_one_sign": true}, "bare_at_mid-gap_in_HSE06": [{"charge": "0", "net_spin_moment_mu_B": 0, "atoms": [{"atom": "Ge121", "bonds_angstrom": {"O183": 1.765, "O167": 1.781, "O185": 1.797, "Ge95": 2.679}, "bond_angles_degrees": [97.4, 105.0, 105.2, 106.1, 111.7, 128.5], "iao_charge": 1.25, "iao_charge_in_the_clean_stack": 1.65}, {"atom": "Ge95", "bonds_angstrom": {"O170": 1.795, "Ge84": 2.471, "Ge85": 2.506, "Ge121": 2.679}, "bond_angles_degrees": [100.5, 102.0, 107.3, 107.7, 108.0, 127.9], "iao_charge": 0.46, "iao_charge_in_the_clean_stack": 0.94}], "distances_across_the_defect_angstrom": {"Ge121–Ge95": 2.68}, "new_bonds_angstrom": {"Ge95–Ge121": 2.68}, "largest_move_of_a_host_atom_angstrom": {"within 5 Å": 0.48, "beyond": 0.27}, "included_correction_for_periodic_images_eV": 0.0}], "passivated_in_HSE06": [{"charge": "+1", "net_spin_moment_mu_B": 0, "atoms": [{"atom": "F194", "bonds_angstrom": {"Ge95": 1.77}, "iao_charge": -0.54}, {"atom": "Ge121", "bonds_angstrom": {"O183": 1.694, "O185": 1.727, "O167": 1.731, "O186": 1.88}, "bond_angles_degrees": [88.7, 101.9, 104.4, 108.9, 120.0, 124.5], "iao_charge": 1.68, "iao_charge_in_the_clean_stack": 1.65}, {"atom": "Ge95", "bonds_angstrom": {"O170": 1.754, "F194": 1.77, "Ge84": 2.416, "Ge85": 2.434}, "bond_angles_degrees": [102.3, 102.6, 103.1, 109.7, 118.5, 119.5], "iao_charge": 0.97, "iao_charge_in_the_clean_stack": 0.94}], "distances_across_the_defect_angstrom": {"Ge121–Ge95": 4.8}, "new_bonds_angstrom": {"Ge95–F194": 1.77, "Ge121–O186": 1.88}, "largest_move_of_a_host_atom_angstrom": {"within 5 Å": 1.25, "beyond": 0.47}, "included_correction_for_periodic_images_eV": 0.12, "near_atoms_angstrom": {"F194": [-0.09, -0.41, -0.49], "Ge95": [-0.58, -1.26, -1.96], "Ge121": [0.16, 1.19, 2.1], "O183": [-0.73, 2.19, 1.06], "O167": [-0.28, -0.43, 2.52], "O164": [0.99, -2.43, 0.94], "Ge119": [-0.37, -2.1, 1.98], "O150": [2.23, 2.1, -0.45], "O185": [1.88, 1.32, 2.16], "O170": [-1.62, -2.54, -1.35], "O144": [-1.98, -2.32, 1.39], "Ge97": [-1.49, 3.12, -0.28], "Ge84": [-1.92, 0.4, -3.1], "Ge122": [3.08, 1.96, 1.06], "Ge92": [-3.23, 1.74, -1.4], "O145": [-4.12, 0.75, -0.15], "O186": [-0.34, 1.73, 3.82], "Ge85": [1.1, -2.51, -3.2], "Ge96": [3.01, 2.31, -2.05]}}, {"charge": "0", "net_spin_moment_mu_B": 1, "atoms": [{"atom": "F194", "bonds_angstrom": {"Ge121": 1.772}, "iao_charge": -0.54}, {"atom": "Ge121", "bonds_angstrom": {"O183": 1.75, "O185": 1.751, "F194": 1.772, "O167": 1.893, "O186": 1.939}, "iao_charge": 1.69, "iao_charge_in_the_clean_stack": 1.65}, {"atom": "Ge95", "bonds_angstrom": {"O170": 1.775, "Ge85": 2.447, "Ge84": 2.466}, "bond_angles_degrees": [100.2, 103.5, 113.4], "iao_charge_in_the_clean_stack": 0.94}], "distances_across_the_defect_angstrom": {"Ge121–Ge95": 4.49}, "new_bonds_angstrom": {"Ge121–O186": 1.94, "Ge121–F194": 1.77, "Ge125–O167": 1.99}, "largest_move_of_a_host_atom_angstrom": {"within 5 Å": 1.11, "beyond": 0.54}, "hirshfeld_spins": {"Ge95": 0.44, "Ge85": 0.1, "Ge84": 0.09}, "hyperfine_couplings_MHz": [{"atom": "F194", "isotope": "F-19", "isotropic": 349.4, "principal_values": [328.0, 328.7, 391.5]}, {"atom": "Ge95", "isotope": "Ge-73", "isotropic": -297.2, "principal_values": [-341.0, -275.6, -275.1]}, {"atom": "Ge85", "isotope": "Ge-73", "isotropic": -34.4, "principal_values": [-45.1, -29.5, -28.5]}, {"atom": "O170", "isotope": "O-17", "isotropic": -27.1, "principal_values": [-42.2, -20.1, -19.0]}], "localised_orbitals": [{"eV": -0.2, "spin": "up", "filling": 1.0, "share_on_the_near_atoms": 0.62, "largest_shares": {"Ge85": 0.1, "Ge84": 0.08}}], "included_correction_for_periodic_images_eV": 0.0}, {"charge": "−1", "net_spin_moment_mu_B": 0, "atoms": [{"atom": "F194", "bonds_angstrom": {"Ge121": 1.749}, "iao_charge": -0.52}, {"atom": "Ge121", "bonds_angstrom": {"F194": 1.749, "O185": 1.755, "O183": 1.756, "O186": 1.87, "O167": 2.0}, "iao_charge": 1.69, "iao_charge_in_the_clean_stack": 1.65}, {"atom": "Ge95", "bonds_angstrom": {"O170": 1.836, "Ge85": 2.51, "Ge84": 2.535}, "bond_angles_degrees": [93.9, 94.8, 98.0], "iao_charge": 0.35, "iao_charge_in_the_clean_stack": 0.94}], "distances_across_the_defect_angstrom": {"Ge121–Ge95": 4.17}, "new_bonds_angstrom": {"Ge121–O186": 1.87, "Ge121–F194": 1.75, "Ge125–O167": 1.9}, "largest_move_of_a_host_atom_angstrom": {"within 5 Å": 1.17, "beyond": 0.41}, "localised_orbitals": [{"eV": 0.13, "spin": "both", "filling": 1.0, "share_on_the_near_atoms": 0.61, "largest_shares": {"Ge95": 0.29, "Ge84": 0.1, "O170": 0.05}}], "included_correction_for_periodic_images_eV": 0.02}], "higher_forms_with_the_passivant": {"charge +1": {"r²SCAN": [{"eV_higher": 0.25, "net_spin_moment_mu_B": 0, "new_bonds_angstrom": {"Ge121–F194": 1.82}}]}, "charge 0": {"r²SCAN": [{"eV_higher": 0.25, "net_spin_moment_mu_B": 1, "new_bonds_angstrom": {"Ge95–F194": 1.76, "Ge121–O186": 1.95, "Ge125–O167": 1.92}}, {"eV_higher": 0.4, "net_spin_moment_mu_B": 1, "new_bonds_angstrom": {"Ge95–F194": 1.76, "Ge121–O186": 1.77}, "broken_bonds_angstrom": {"Ge125–O186": 2.47}}]}, "charge −1": {"HSE06": [{"eV_higher": 0.07, "net_spin_moment_mu_B": 0, "new_bonds_angstrom": {"Ge95–F194": 1.75, "Ge121–O186": 2.24, "Ge125–O167": 1.8}, "broken_bonds_angstrom": {"Ge121–O167": 2.45}}], "r²SCAN": [{"eV_higher": 0.09, "net_spin_moment_mu_B": 0, "new_bonds_angstrom": {"Ge95–F194": 1.75, "Ge121–O186": 2.2, "Ge125–O167": 1.81}, "broken_bonds_angstrom": {"Ge121–O167": 2.42}}, {"eV_higher": 0.19, "net_spin_moment_mu_B": 0, "new_bonds_angstrom": {"Ge121–F194": 1.74}}, {"eV_higher": 0.26, "net_spin_moment_mu_B": 0, "new_bonds_angstrom": {"Ge95–F194": 1.74, "Ge121–O186": 2.04, "Ge125–O167": 1.8}, "broken_bonds_angstrom": {"Ge121–O167": 3.39}}, {"eV_higher": 0.56, "net_spin_moment_mu_B": 0, "new_bonds_angstrom": {"Ge121–F194": 1.79}}, {"eV_higher": 0.67, "net_spin_moment_mu_B": 0, "new_bonds_angstrom": {"Ge95–F194": 1.8, "Ge121–O186": 1.93}}]}}, "run_times": ["r²SCAN relaxation in our DFT code, 28 runs (192 to 193 atoms): 118 to 578 s each on 16 vCPUs (AMD EPYC, AMD EPYC 9755, Intel Xeon, Intel Xeon 6975P-C).", "search of the defect's forms with the learned potential PET-MAD, 6 runs (192 to 194 atoms): 104 to 443 s each on 16 vCPUs (AMD EPYC, Intel Xeon).", "r²SCAN single point with a search for lower states in our DFT code, 6 runs (192 to 193 atoms): 145 to 288 s each on 16 vCPUs (AMD EPYC).", "r²SCAN rough single points on the proposed forms in our DFT code, 15 runs (192 to 194 atoms): 28 to 229 s each on 16 vCPUs (AMD EPYC, AMD EPYC 9755, Intel Xeon, Intel Xeon 6975P-C).", "r²SCAN relaxation in our DFT code (192 atoms): 19 s on one H200.", "relaxations with a learned potential, and not DFT, 18 runs (192 to 194 atoms): 4 to 15 s each on one shared H100.", "HSE06 relaxation in our DFT code, 4 runs (192 to 193 atoms): 317 to 1,155 s each on 32 vCPUs (AMD EPYC, Intel Xeon).", "HSE06 single point with a search for lower states in our DFT code, 3 runs (192 to 193 atoms): 44 to 54 s each on one H200.", "HSE06 relaxation in our DFT code, 4 runs (192 atoms): 21 to 45 s each on one H200.", "HSE06 relaxation in our DFT code, 7 runs (192 to 194 atoms): 19 to 37 s each on one H100.", "HSE06 single point with a search for lower states in our DFT code, 6 runs (192 to 194 atoms): 43 to 60 s each on one H100.", "HSE06 single point with a search for lower states in our DFT code (192 atoms): 828 s on 32 vCPUs (AMD EPYC).", "r²SCAN relaxation in our DFT code, 33 runs (193 to 194 atoms): 13 to 35 s each on one H100.", "r²SCAN single point with a search for lower states in our DFT code, 5 runs (193 to 194 atoms): 13 to 18 s each on one H100.", "HISS single point with a search for lower states in our DFT code, 5 runs (192 to 193 atoms): 60 to 80 s each on one H200.", "HISS single point with a search for lower states in our DFT code (192 atoms): 892 s on 32 vCPUs (AMD EPYC).", "TASK single point with a search for lower states in our DFT code, 6 runs (192 to 193 atoms): 150 to 351 s each on 16 vCPUs (AMD EPYC).", "HISS single point with a search for lower states in our DFT code, 3 runs (193 atoms): 58 to 81 s each on one H100.", "TASK single point with a search for lower states in our DFT code, 3 runs (193 atoms): 13 to 17 s each on one H100."]}